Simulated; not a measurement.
{"formula": "Sc3GaTe6", "space_group": "Cmc2_1", "property": "point defect", "of": {"defect": "Sc on Ga's site"}, "method": {"name": "HSE06 supercell at one k-point, with the atoms held where r²SCAN+rVV10 left them after a search in PBEsol, and corrected for its size", "program": "VASP 6.6.1, with our DFT code for the band gap and the permittivities, and pydefect 0.10.1 for the correction", "known_error": "This sort of defect wasn't checked systematically, but donors' levels deeper than 0.1 eV were 0.3 eV from measured ones on average, and anion vacancies' 0.5 eV."}, "notes": ["Charges from +2 to −2 were calculated, in a supercell of 60 atoms whose images lie 11.5 Å apart. There, at one mean-value k-point, away from Γ, VASP relaxed 13 defect structures with PBEsol, and then, with r²SCAN+rVV10, the best at each charge that the defect held. A relaxation stops, often at its first step in the second functional, once it is predicted to gain under 4 meV more in the first or 8 meV in the second, and that gain is counted. One that runs out of steps may have up to 50 meV left. The size correction (after Kumagai and Oba) uses a static permittivity of 18 to 20 by axis.", "Where Sc has a partly filled d or f shell, its levels are less sure, since its structures and spins are r²SCAN's, and a hybrid too can misplace such a shell.", "An electron that might trap itself beside it wasn't sought. Only the nearest neighbours are listed, so longer bonds may be left out.", "The remaining notes are on the crystal's structure and ground state.", "Without spin–orbit coupling, a narrow gap in r²SCAN+rVV10 of a compound of Sb, Te, Hg or Tl can be too wide as well as too narrow."], "values": {"host_band_gap_eV": 1.05, "stable_charges": [0], "transition_levels": []}, "structure": {"cell": {"a": 11.577, "b": 14.314, "c": 6.951}, "sites": [["Sc", "4a", 0, 0.0924, 0], ["Sc", "8b", 0.1815, 0.4036, 0.11], ["Ga", "4a", 0, 0.2938, 0.6392], ["Te", "4a", 0, 0.2793, 0.267], ["Te", "4a", 0, 0.462, 0.7975], ["Te", "8b", 0.1648, 0.039, 0.3017], ["Te", "8b", 0.1721, 0.225, 0.8374]], "relaxed_in": "r²SCAN+rVV10", "starting_structure": "a calculated one from the Alexandria database"}, "ground_state": {"method": "r²SCAN+rVV10", "program": "our DFT code", "energy_above_hull_meV_per_atom": 108, "magnetic_order": "none"}, "notes_on_the_results": {"notes": ["VASP then ran HSE06 on one of the defect's structures and on the perfect cell, with the atoms held. Those are the states that were stable in r²SCAN or might become so, and the hybrid hasn't tested any other charge. The valence-band top is the perfect cell's highest level, moved by r²SCAN's step from its k-point to the true top, and the gap of 1.1 eV is HSE06's by our DFT code. These values leave out spin–orbit coupling, which narrows the ground state's gap by 0.07 eV.", "The defect is neutral at every Fermi level, with no level found in the gap. No positive state was found to be stable in the gap. No negative state was found to be stable in the gap.", "Counting from the valence-band top, the study from r²SCAN+rVV10's energies, in the same gap, has no level in the gap.", "At a charge of 0, it has 4 Te at 2.74 to 2.78 Å, where Ga had 4 Te at 2.60 to 2.65 Å."]}, "run_times": {"this_property": ["Our DFT code, r²SCAN single point, 2 runs (20 atoms): 39 s (16 k-points) and 1.7 min (64 k-points) on 4 vCPUs (Intel Xeon).", "Our DFT code, r²SCAN single point with band energies, 2 runs (20 atoms, 48 k-points): 62 s (bands at 20 k-points) and 2.0 min (bands at 67 k-points) on 16 vCPUs (AMD EPYC).", "Our DFT code, r²SCAN single point with band energies, 2 runs (20 atoms): 1.7 min (54 k-points, bands at 4 k-points) and 2.2 min (48 k-points, bands at 7 k-points) on 4 vCPUs (Intel Xeon).", "Our DFT code, HSE06 single point with band energies (20 atoms, 36 k-points, bands at 3 k-points): 5.1 min on 32 vCPUs (Intel Xeon).", "Our DFT code, r²SCAN DFPT Γ-point phonons, permittivity and Born charges with their ground state (20 atoms, 64 k-points, 240-point k-mesh for the field's response in a reduced basis): 1.9 h on 16 vCPUs (AMD EPYC).", "pydefect, finite-size charge corrections, 12 runs: 2 to 3 s each on 4 vCPUs (AMD EPYC), summing to 28 s.", "Its runs, timed or not, include those on the perfect crystal, and the semilocal search for the defect's structures."]}}